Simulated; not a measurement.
{"material": "amorphous Al₆₁La₂₅Ti₁₄ oxide", "nominal_atomic_percent": {"Al": 23.74, "La": 9.73, "O": 61.09, "Ti": 5.45}, "how_its_cells_were_made": "The learned potential PET-MAD-S 1.6 cooled 6 melts of about 101 atoms (starting temperature 3300 to 3800 K) at 73 to 84 K/ps, with its pressure corrected to DFT's, to 45% of their starting temperature, and then to 300 K in a few ps. VASP, in r²SCAN+rVV10 without spin, then relaxed each glass's atoms and volume at 0 K. Springs kept the hot anions from pairing. So fast a quench leaves more disorder than a real glass has, and the composition may really crystallise or unmix.", "cell": "Number 3 of 6. One cell's values scatter about the glass's.", "atoms_in_the_cell": {"Al": 24, "La": 10, "O": 61, "Ti": 5}, "structure": {"method": "A learned potential's quench, last relaxed in r²SCAN+rVV10 by our DFT code.", "cubic_cell_side_angstrom": 10.791, "positions_angstrom": {"Al": [[0.68, 0.98, 2.06], [9.13, 2.0, 6.73], [3.22, 5.72, 4.79], [1.9, 0.96, 4.76], [6.49, 7.22, 3.95], [6.5, 3.75, 7.67], [5.86, 4.25, 4.58], [8.1, 9.15, 5.66], [8.65, 7.43, 7.85], [0.76, 5.9, 3.25], [8.47, 6.84, 0.03], [3.25, 10.44, 7.07], [6.03, 9.81, 7.25], [8.6, 5.39, 5.66], [3.24, 1.86, 0.66], [4.45, 7.41, 6.54], [7.71, 1.63, 9.35], [9.67, 10.29, 8.67], [3.54, 2.93, 6.32], [8.12, 5.33, 2.79], [3.04, 4.72, 1.97], [9.51, 2.91, 3.85], [6.03, 7.52, 9.11], [4.28, 1.82, 3.25]], "La": [[5.59, 10.12, 0.4], [6.26, 3.66, 0.59], [1.89, 9.37, 10.36], [3.47, 5.06, 9.04], [7.04, 0.61, 3.84], [1.01, 2.26, 8.87], [0.81, 8.24, 6.48], [10.04, 3.89, 0.8], [9.83, 8.36, 3.06], [3.48, 9.05, 3.78]], "O": [[7.25, 10.6, 6.19], [3.49, 8.64, 1.31], [7.33, 8.16, 6.9], [3.47, 6.09, 3.05], [4.52, 9.14, 6.42], [7.7, 7.0, 9.25], [3.53, 2.88, 10.0], [6.31, 5.33, 3.25], [4.94, 6.69, 8.03], [10.66, 2.41, 2.63], [10.58, 10.52, 10.15], [5.53, 7.45, 10.77], [10.03, 0.79, 7.62], [4.85, 3.1, 7.51], [3.35, 1.94, 4.86], [8.14, 6.45, 4.3], [0.99, 7.53, 3.94], [2.83, 6.88, 6.09], [1.89, 0.32, 3.13], [10.26, 3.34, 7.25], [3.18, 3.01, 2.24], [4.78, 1.42, 1.47], [8.6, 8.48, 0.74], [8.5, 2.64, 10.51], [1.4, 5.26, 1.68], [0.68, 7.84, 0.96], [1.57, 4.95, 4.53], [2.78, 1.46, 7.51], [9.86, 8.65, 8.17], [7.7, 2.4, 7.75], [6.02, 1.58, 9.81], [8.76, 1.84, 5.02], [9.8, 9.15, 5.3], [9.47, 6.29, 6.84], [4.24, 4.38, 5.31], [4.78, 0.06, 3.62], [9.96, 6.09, 10.33], [0.7, 2.16, 5.23], [5.91, 9.25, 8.93], [2.15, 3.9, 7.04], [7.39, 8.86, 4.07], [2.16, 9.48, 8.08], [4.14, 5.25, 0.69], [8.17, 10.72, 9.54], [1.14, 4.31, 10.0], [5.15, 6.94, 5.04], [7.55, 0.18, 1.44], [6.23, 4.43, 9.27], [4.91, 0.39, 7.53], [9.8, 4.34, 4.88], [9.9, 5.84, 2.58], [10.2, 10.53, 1.97], [5.57, 7.93, 2.59], [1.51, 1.42, 0.58], [2.22, 10.23, 5.59], [7.03, 4.49, 6.05], [8.32, 3.56, 2.72], [3.65, 0.36, 10.13], [2.13, 6.96, 9.66], [7.77, 5.6, 1.05], [5.77, 2.65, 3.84]], "Ti": [[0.65, 3.8, 5.9], [4.42, 1.55, 8.86], [9.0, 10.27, 0.57], [0.92, 6.32, 0.03], [4.5, 7.1, 1.41]]}}, "density": {"method": "The volume that VASP's r²SCAN+rVV10 gave after the learned potential's quench.", "known_error": "It was 4% from the measured density (root mean square) in 45 oxide glasses and dense films.", "g_per_cm3": 4.3}, "thermal_conductivity": {"method": "Calculated by the harmonic theory of Allen and Feldman, in r²SCAN+rVV10 without spin, by our plane-wave PAW DFT code. That relaxed the cell's atoms again at its volume, to 0.003 eV/Å, and found its force constants by perturbation theory, at 500 eV and Γ. They were interpolated to 4×4×4 wavevectors, with the long-ranged forces of the Born charges. A mode's diffusivity sums its couplings to the others by the heat flux, and we gave that sum's delta function a Gaussian's standard deviation of 1.3 meV, which is four spacings of the lower half of the modes. The modes have Bose–Einstein statistics, and the structure is frozen at every temperature. Anharmonicity, the long free paths of sound waves, any electrons' heat and a film's interfaces are left out.", "known_error": "It usually reads low, and it failed its check on films. For about 55 bulk oxide glasses at room temperature, it gave a median 0.8 of the measured value, and 0.65 to 1.1 for eight in ten. About a quarter of those were measured as diffusivities, which we multiplied by our own heat capacities. For 19 oxide and nitride films the median was 0.8 too, but that range was 0.5 to 1.6, and it predicted the changes between one laboratory's films no better than assuming none. In–Zn and In–Ga–Zn oxides read 0.45 to 0.75, and no oxide of Hf or Zr could be checked. Other temperatures are nearly unchecked, and the cold values can be much lower still, as Si₃N₄'s was at 100 K.", "at_300_k_w_per_m_k": 0.982, "along_x_y_and_z_at_300_k_w_per_m_k": [0.984, 0.922, 1.04], "by_temperature_w_per_m_k": {"100 K": 0.437, "150 K": 0.641, "200 K": 0.792, "250 K": 0.902, "300 K": 0.982, "400 K": 1.09, "500 K": 1.14, "600 K": 1.18}}, "dielectric_response": {"method": "Perturbation theory in r²SCAN+rVV10 by our DFT code, on a shifted 2×2×2 mesh, with the ions' part from the harmonic modes at Γ. One soft mode can dominate that part in a cell.", "known_error": "These weren't themselves checked against measurements. In 356 oxide cells both constants were a median 2% above those of a method in VASP, whose static constant erred by about 25% against measured oxides. That one was 1.6 to 1.8 times too high for five of nine films with much La or Zr, and only 0.4 to 0.6 of the four highest measured constants, those of Nb₂O₅, SrTa₂O₆, LaLuO₃ and a bismuth borate.", "electronic_dielectric_constant": 3.49, "static_dielectric_constant": 16.0, "mean_born_charges_e": {"Al": 2.81, "La": 4.03, "O": -2.11, "Ti": 4.13}}, "run_times": ["r²SCAN+rVV10 relaxation, perturbation theory with a field and Allen–Feldman sums in our DFT code (100 atoms): 467 s on 16 vCPUs (AMD EPYC)."]}